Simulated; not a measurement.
{"formula": "YbHg2", "space_group": "P6/mmm", "property": "electric field gradients and quadrupole couplings", "method": {"name": "r²SCAN", "program": "dft", "known_error": "These runs use's own PAW data, which differ from the ground state's."}, "notes": ["The gradients are for atoms at rest. Vzz is the tensor's principal value of largest size. A coupling is the size of eQVzz/h, for the isotope's tabulated quadrupole moment Q (Stone, IAEA, INDC(NDS)-0833, 2021).", "Spin–orbit coupling is left out, which can move the gradients at and beside Yb and Hg. In our tests it moved some heavy elements' by next to nothing, and Bi's in Bi₂Se₃ by over half.", "We haven't compared a gradient at Hg with measurement, so the known error doesn't cover it.", "The remaining notes are on the crystal's structure and ground state.", "A measured crystal that otherwise matches it is reported with a distortion to a lower symmetry, which the calculated one lacks.", "r²SCAN binds trivalent Yb too weakly, by about 0.6 eV for each Yb atom beyond its usual error, and divalent YbCl₂ by 0.4, in our tests against measurement. It also puts Yb's filled 4f levels too high, which narrows the gap of a compound of divalent Yb or closes it."], "structure": {"cell": {"a": 4.908, "c": 3.496}, "sites": [["Yb", "1a", 0, 0, 0], ["Hg", "2d", "1/3", "2/3", 0.5]], "relaxed_in": "r²SCAN", "starting_structure": "a measured one from the Crystallography Open Database"}, "values": {"sites": {"Yb": {"Vzz_1e21_V_per_m2": null}, "Hg": {"Vzz_1e21_V_per_m2": 38.9, "asymmetry": 0.0, "Vzz_axis": "along c", "isotope": "201Hg", "quadrupole_coupling_size_MHz": 364, "highest_NQR_line_MHz": 182}}}, "ground_state": {"method": "r²SCAN", "program": "dft", "energy_above_hull_meV_per_atom": 0, "magnetic_order": "none"}, "notes_on_the_results": {"notes": ["In 10²¹ V/m², Vzz comes out as +0.91 (asymmetry 0.00) at Yb. That isn't given as a value, since the f shell may be partly filled, and this calculation can't be relied on for which of its orbitals are filled.", "The remaining notes are on the crystal's structure and ground state.", "The crystal's relaxation began in space group P-3m1 with 3 atoms in the primitive cell, and ended within 0.03 Å of the higher symmetry of space group P6/mmm."]}, "run_times": {"this_property": ["r²SCAN single point with electric field gradients (3 atoms, 15,552 k-points): 1.8 min on 4 vCPUs (Intel Xeon).", "r²SCAN single point with electric field gradients on a coarser k-mesh as a check (3 atoms, 6,561 k-points): 46 s on 4 vCPUs (Intel Xeon).", "Together these used 10 vCPU-minutes."]}}